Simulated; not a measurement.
{"film": "amorphous In–Zn oxide (In:Zn = 2:1)", "atoms_in_a_cell": {"In": 48, "Zn": 24, "O": 96}, "method": "Plane-wave PAW calculations in our DFT code, on periodic amorphous cells of about 72 metal atoms, which a learned potential quenched and r²SCAN relaxed. The other methods are single points there, and the nuclei are at rest. DD-PBE0 has 1/ε∞ of exact exchange, and HISS is a double range-separated hybrid. DD-RSH-CAM has Thomas and Fermi's range here, counting the d shells, which isn't fitted to ε(q) as the published method's is. In the gaps that share is 0.246 and that range 1.28 Å⁻¹, while for ε∞ DD-PBE0's share is 1.11 over r²SCAN's ε∞ of the cell. The structures are from the one k-point (¼, ¼, ¼), and the levels and masses from a 2×2×2 mesh that includes Γ. Permittivities are by perturbation theory, with the field on a shifted 2×2×2 mesh. The middle of the smooth cutoff is at 540 eV, or 510 in the hybrids and 570 in TASK, and the ageing's trials were at 330.", "film's_making": "The film is modelled by 8 cubic, periodic and stoichiometric cells of 168 atoms, with no surface and no hydrogen of their own. A learned potential cooled each from a melt, at 30 K/ps from 1,900 to 700 K, at no pressure. Most compositions were cooled more slowly, but those like this one then tend to crystallise. r²SCAN relaxed the cells to zero pressure, though a cube keeps a shear stress of about 1 GPa, and aged them: it put a vacancy (neutral, and +2) or a proton at each O, or a hydride beside each metal atom, relaxed, undid that and relaxed again, and kept any form that was over 0.04 eV lower with no O–O or metal–metal bond. A wider search can still find lower ones. A sputtered or ALD film isn't made so, and its structure may differ.", "definitions": "The gap is from the highest filled level to the lowest empty one. The former is a localised tail state, so it isn't a Tauc gap. An edge's zero is the electrostatic potential within 0.5 Å of the O nuclei, less the free atom's, as a mean. It depends on the PAW datasets, so only changes between films in one method mean anything. Those aren't band offsets, since the zero moves with O's neighbours, as a core level does. The mass is the mean of three at the conduction band's minimum, with no carriers. The ions' part is harmonic and at fixed strain, and one soft mode can raise it greatly, so a film's is its cells' median. A metal atom is bonded to each O within 2.65 Å for In, 2.4 for Ga and 2.5 for Zn. The number of atoms that a state is spread over is the inverse of the sum of their shares' squares. Bragg strength is the mean of the three largest |⟨exp(ik·r)⟩|², and crystal-like atoms are counted by Steinhardt's q₆, each for the more ordered of the cations and the anions. A cell that passed 0.35 or 25% was dropped.", "known_errors": "In one cell of InGaZnO₄, Γ alone gave gaps within 0.05 eV (1.1%) of this mesh's in r²SCAN, TASK, HSE06, PBE0, DD-RSH-CAM and G₀W₀, and finer meshes raised r²SCAN's ε∞ by 0.4%. G₀W₀'s gap there, at Γ, was 21% wider from HSE06 than from r²SCAN. Before any ageing, eight cells of InGaZnO₄ that were three times as large had mean gaps at Γ 11 ± 4% narrower in r²SCAN and 7 ± 2% in HSE06 than eight of this size (with standard errors). So the gap isn't converged in size, probably since a larger cell holds a deeper tail state. In r²SCAN those cells were 1.3 ± 0.8% denser, and their mean bonds 0.1 to 0.2% longer. For ten cells drawn at random across the films, r²SCAN in VASP (at 600 eV, with its own PAW datasets) gave gaps at Γ 1.2 to 2.7% narrower than our DFT code's, and pressures of 0.8 to 1.1 GPa, which our DFT code's stiffnesses turn into 0.8 to 1.2% more volume. With harder datasets, at 750 eV and Γ alone, one of them had −0.6 GPa.", "lab_check": "Against measured films, r²SCAN's densities of InGaZnO₄, In₂O₃ and Ga₂O₃ were 2.3% off and the peaks of six bond lengths 0.9% (root mean squares), within our bars of 5 and 2%. Ten measured gaps, of eight compositions from In:Ga:Zn 1:0:1 to Ga₂O₃, were compared with the nearest of ours. On average HSE06's were 21% too narrow, which misses our bar of 15%, r²SCAN's 56%, TASK's 25% and those of G₀W₀ on r²SCAN 6%, while HISS's were 8% too wide, DD-PBE0's 9% and DD-RSH-CAM's 34%. A measured gap is an extrapolated onset, which leaves out the tail states that set these. HSE06's changes with composition were off by 18% of the measured changes (0.14 eV), within our bar of 50%. With no bar set, for InGaZnO₄ and Ga₂O₃ the root of DD-PBE0's ε∞ was 3 to 5% under the refractive index at 620 to 980 nm, and that ε∞ with the ions' part was 1 and 10% over the static permittivity. The masses and edges weren't checked.", "cell": 1, "structure_in_r²SCAN": {"cube's_side_Å": 13.0532, "positions_Å": ["In 8.716 12.936 11.852", "In 10.421 5.899 7.611", "In 7.383 10.990 6.939", "In 5.363 12.811 11.953", "In 6.679 7.535 3.322", "In 7.256 4.819 4.884", "In 3.699 12.749 5.420", "In 10.562 8.034 9.931", "In 0.028 5.252 5.074", "In 8.643 8.178 5.861", "In 3.527 7.782 9.342", "In 2.491 4.759 10.193", "In 5.311 7.941 6.313", "In 11.196 10.032 6.837", "In 3.698 9.986 12.608", "In 0.926 12.169 0.352", "In 2.986 5.090 6.864", "In 10.219 2.717 10.306", "In 4.676 11.594 8.720", "In 1.018 0.746 2.793", "In 0.019 6.927 2.149", "In 10.045 0.587 7.457", "In 2.488 9.911 3.068", "In 1.816 2.326 5.455", "In 1.974 12.329 10.553", "In 3.588 1.747 8.712", "In 0.467 0.018 7.925", "In 11.570 12.730 10.614", "In 0.422 8.681 5.151", "In 4.204 12.891 2.092", "In 12.354 3.300 2.288", "In 6.688 3.204 11.390", "In 3.350 2.037 12.856", "In 6.619 10.025 10.720", "In 7.396 5.522 1.012", "In 2.417 10.277 7.019", "In 1.143 8.087 11.584", "In 5.497 7.124 11.693", "In 7.786 3.499 7.710", "In 0.379 2.258 10.860", "In 12.276 5.297 10.341", "In 7.357 0.463 9.025", "In 2.679 4.348 2.933", "In 7.306 0.750 4.974", "In 8.747 10.861 3.952", "In 11.063 0.739 0.823", "In 12.583 3.289 7.761", "In 12.274 10.778 2.838", "Zn 11.419 8.029 12.685", "Zn 10.229 10.833 0.473", "Zn 5.883 2.524 1.803", "Zn 10.237 3.718 5.306", "Zn 0.652 7.417 8.053", "Zn 4.814 2.565 5.343", "Zn 12.992 9.823 9.373", "Zn 7.923 0.022 2.181", "Zn 10.831 4.746 12.940", "Zn 9.529 10.757 9.842", "Zn 12.845 12.180 5.405", "Zn 5.190 5.058 8.819", "Zn 1.114 4.867 12.978", "Zn 5.671 10.583 3.906", "Zn 6.547 10.592 0.742", "Zn 7.545 7.945 8.952", "Zn 4.525 4.550 0.315", "Zn 10.184 5.498 2.900", "Zn 8.854 3.050 2.347", "Zn 3.431 7.184 0.929", "Zn 9.675 8.421 2.275", "Zn 10.633 0.936 4.119", "Zn 8.854 5.656 10.837", "Zn 8.137 8.192 12.803", "O 5.244 1.003 0.688", "O 4.487 11.314 6.652", "O 0.324 0.309 11.712", "O 0.636 3.861 9.456", "O 7.044 6.843 5.383", "O 6.808 11.318 8.933", "O 5.797 8.199 9.863", "O 2.635 11.488 8.785", "O 11.996 6.798 8.874", "O 1.056 5.946 11.303", "O 10.477 7.782 6.591", "O 9.843 8.910 0.227", "O 11.972 11.818 0.878", "O 1.215 4.111 6.424", "O 9.026 6.684 9.141", "O 0.146 7.845 0.326", "O 12.289 12.990 3.752", "O 4.286 5.982 10.312", "O 2.627 5.449 1.032", "O 4.701 10.979 10.816", "O 1.077 2.934 3.425", "O 12.935 1.581 1.194", "O 3.502 3.961 4.916", "O 5.262 0.580 8.862", "O 7.533 6.463 12.006", "O 8.980 4.290 3.893", "O 1.684 1.133 9.327", "O 0.033 11.757 9.550", "O 7.924 0.103 6.959", "O 8.540 9.145 10.289", "O 2.338 9.471 5.073", "O 7.924 7.461 1.631", "O 0.325 9.430 7.332", "O 1.207 11.521 2.395", "O 5.202 6.340 0.537", "O 3.535 0.562 11.311", "O 10.545 2.057 2.411", "O 0.453 8.888 3.025", "O 2.539 0.824 4.129", "O 11.594 12.270 7.024", "O 1.859 3.304 11.957", "O 11.814 1.449 9.304", "O 5.271 8.712 4.294", "O 7.091 8.840 7.231", "O 8.719 3.797 11.251", "O 10.911 9.818 8.857", "O 3.322 8.980 1.446", "O 11.803 3.594 11.605", "O 7.073 11.242 2.414", "O 6.663 3.697 0.428", "O 0.563 6.927 6.124", "O 5.289 0.874 4.441", "O 3.885 8.812 7.592", "O 9.236 10.357 6.083", "O 10.719 6.335 11.581", "O 8.400 8.769 3.881", "O 12.139 10.332 4.951", "O 3.986 3.180 1.718", "O 7.153 11.588 12.102", "O 10.424 1.147 11.822", "O 8.865 2.036 8.674", "O 10.104 1.835 5.764", "O 3.365 8.076 11.834", "O 1.261 5.868 3.469", "O 1.597 8.655 9.636", "O 3.973 11.458 3.548", "O 10.916 4.219 8.972", "O 12.216 8.820 11.018", "O 6.699 2.991 5.889", "O 6.916 11.495 5.024", "O 2.440 0.523 1.099", "O 10.254 10.370 2.522", "O 12.555 4.966 1.013", "O 4.727 11.454 0.562", "O 7.051 1.069 11.107", "O 6.582 3.901 9.311", "O 3.580 3.800 8.599", "O 0.166 1.648 6.635", "O 11.055 7.145 2.683", "O 7.397 1.820 2.768", "O 4.866 5.993 7.097", "O 9.376 12.635 9.396", "O 6.305 9.036 12.619", "O 11.593 4.600 6.442", "O 1.522 12.144 6.292", "O 10.254 11.405 11.588", "O 8.978 12.954 3.939", "O 4.592 3.422 11.729", "O 1.835 10.842 12.098", "O 11.614 4.438 3.826", "O 8.788 4.866 6.601", "O 2.219 6.243 8.480", "O 3.501 1.583 6.604", "O 9.431 4.655 1.216", "O 9.226 12.727 0.832", "O 6.440 5.438 3.025"], "greatest_shear_stress_from_being_held_cubic_GPa": 1.1}, "network_in_r²SCAN": {"percent_of_atoms_by_their_number_of_bonds": {"In": {"4": 6, "5": 40, "6": 54}, "Zn": {"4": 75, "5": 25}, "O": {"3": 25, "4": 70, "5": 5}}, "bonds'_quartiles_Å": {"In–O": [2.112, 2.164, 2.23], "Zn–O": [1.949, 1.993, 2.048]}, "percent_of_linked_polyhedra_that_share": {"a corner": 69, "an edge": 30, "a face": 1}, "radius_of_a_cell's_widest_void_to_the_nuclei_Å": 2.7, "Bragg_strength": 0.24, "percent_of_crystal-like_atoms": 9, "mean_Bader_charges_e": {"In": 1.92, "Zn": 1.29, "O": -1.28}}, "edge_states_in_HSE06": {"highest_filled": {"atoms_that_it_is_spread_over": 25, "percent_on": {"In": 4, "Zn": 11, "O": 85}}, "lowest_empty": {"atoms_that_it_is_spread_over": 152, "percent_on": {"In": 37, "Zn": 13, "O": 50}}}, "warnings_on_these_values": ["permittivities: soft_polar_mode"], "values": {"gap, in eV": {"r²SCAN": 0.94, "TASK": 1.82, "HSE06": 1.98, "HISS": 2.84, "DD-PBE0": 2.62, "DD-RSH-CAM": 3.38, "G₀W₀ on r²SCAN": 2.26}, "valence edge against a reference at the O atoms, in eV": {"r²SCAN": -10.26, "TASK": -10.77, "HSE06": -11.05, "HISS": -12.05, "DD-PBE0": -11.43, "DD-RSH-CAM": -12.23}, "conduction edge against a reference at the O atoms, in eV": {"r²SCAN": -9.32, "TASK": -8.95, "HSE06": -9.08, "HISS": -9.21, "DD-PBE0": -8.81, "DD-RSH-CAM": -8.85}, "electron's effective mass, in m₀": {"r²SCAN": 0.198, "TASK": 0.251, "HSE06": 0.226}, "optical permittivity ε∞": {"r²SCAN": 4.49, "DD-PBE0": 4.03}, "ions' part of the static permittivity": {"r²SCAN": 11.1}, "density, in g/cm³": {"r²SCAN": 6.43}, "mean In–O bond, in Å": {"r²SCAN": 2.181}, "mean Zn–O bond, in Å": {"r²SCAN": 2.012}, "mean number of bonds of In": {"r²SCAN": 5.48}, "mean number of bonds of Zn": {"r²SCAN": 4.25}, "mean number of bonds of O": {"r²SCAN": 3.8}}, "ageing_in_r²SCAN": {"trials": 360, "of_which_lowered_the_cell": 0, "lower_forms_taken": 0, "each_cell's_fall_in_energy_eV": [0.0], "like_trials_afterwards_at_random_sites": 24, "falls_of_over_0.04_eV_in_those": []}, "note_on_the_runs": "A run of the ageing, or of its test, holds dozens to hundreds of relaxations, of which only the longest gives the steps and atoms below. A figure in a warning there is one run's.", "run_times": ["anneals by molecular dynamics, and relaxations with a learned potential, and not DFT, 3 runs (168 atoms): 133 to 967 s each on one shared H100.", "r²SCAN relaxation of the atoms and the volume, in our DFT code (168 atoms): 9 s on one H200.", "r²SCAN relaxations that age the cell, in our DFT code, 2 runs (167 atoms): 105 to 1,212 s each on one H200.", "permittivities by perturbation theory, in r²SCAN and then DD-PBE0, in our DFT code (168 atoms): 174 s on one H200.", "single points in r²SCAN, TASK, HSE06, HISS, DD-PBE0, DD-RSH-CAM, with the search for lower states, in our DFT code (168 atoms): 206 s on one H200.", "G₀W₀ on r²SCAN, in our DFT code (168 atoms): 43 s on one H200.", "effective masses by perturbation theory, in r²SCAN, TASK and HSE06, in our DFT code (168 atoms): 24 s on one H200.", "r²SCAN relaxations that test the cell's ageing, in our DFT code (167 atoms): 99 s on one H200."]}